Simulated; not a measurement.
{"formula": "Na2Ba2UO2S4", "space_group": "P-1", "property": "point defect", "of": {"defect": "Nb on U's site"}, "method": {"name": "HSE06 supercell at one k-point, with the atoms held where r²SCAN left them after a search in PBEsol, and corrected for its size", "program": "VASP 6.6.1, with our DFT code for the band gap and the permittivities, and pydefect 0.10.1 for the correction"}, "notes": ["Charges from +3 to −1 were calculated, in a supercell of 55 atoms whose images lie 10.6 Å apart. There, at one mean-value k-point, away from Γ, VASP relaxed 16 defect structures with PBEsol, and then, with r²SCAN, the best at each charge that the defect held. A relaxation stops, often at its first step in the second functional, once it is predicted to gain under 4 meV more in the first or 8 meV in the second, and that gain is counted. One that runs out of steps may have up to 50 meV left. The size correction (after Kumagai and Oba) uses a static permittivity of 10.6 to 15.3 by axis.", "Where Nb has a partly filled d or f shell, its levels are less sure, since its structures and spins come from semilocal functionals, and a hybrid too can misplace such a shell. Much of the conduction-band bottom lies on U, whose 5f levels r²SCAN misplaces, so the defect's levels are less sure than usual.", "This Nb has no valence electron left to give once the defect's charge is −1, so at +1 the further holes are on the host's atoms. Only the nearest neighbours are listed, so longer bonds may be left out.", "The remaining notes are on the crystal's structure and ground state.", "The gap in r²SCAN is typically 20 to 30% too narrow, by our tests."], "caution": "Some of these results are doubtful; see the notes after them.", "structure": {"cell": {"a": 6.394, "b": 6.744, "c": 6.793, "alpha": 81.21, "beta": 67.13, "gamma": 72.77}, "sites": [["Na", "2i", 0.1291, 0.4063, 0.2104], ["Ba", "2i", 0.4187, 0.8095, 0.3247], ["U", "1a", 0, 0, 0], ["O", "2i", 0.2353, 0.0845, 0.0445], ["S", "2i", 0.1016, 0.1988, 0.6177], ["S", "2i", 0.319, 0.6576, 0.8196]], "relaxed_in": "r²SCAN", "starting_structure": "a measured one from the Crystallography Open Database"}, "values": {"host_band_gap_eV": 2.56, "stable_charges": [1, -1], "transition_levels": [{"charges": "+1/-1", "above_valence_band_eV": 1.18, "below_conduction_band_eV": 1.38}]}, "ground_state": {"method": "r²SCAN", "program": "our DFT code", "energy_above_hull_meV_per_atom": 0, "magnetic_order": "none"}, "notes_on_the_results": {"notes": ["VASP then ran HSE06 on four of the defect's structures and on the perfect cell, with the atoms held. Those are the states that were stable in r²SCAN or might become so, with any other spin that lay lowest in PBEsol but that neither of the two could hold, and the hybrid hasn't tested any other charge. The valence-band top is the perfect cell's highest level, moved by r²SCAN's step from its k-point to the true top, and the gap of 2.6 eV is HSE06's by our DFT code. These values leave out spin–orbit coupling, which narrows the ground state's gap by 0.07 eV.", "As the Fermi level rises through the gap, the defect's charge goes from +1 to −1. (+1/−1) lies 1.18 eV above the valence-band top and 1.38 eV below the conduction-band bottom. It takes more than one electron at once (negative U), and there the charge 0 lies 0.48 eV higher.", "Counting from the valence-band top, the study from r²SCAN's energies, in the same gap, has (+1/−1) at 1.02 eV.", "At a charge of −1, it has 2 O at 1.94 Å and 4 S at 2.58 Å, where U had 2 O at 1.90 Å and 4 S at 2.67 Å. At a charge of +1, it has 2 O at 1.94 Å and 4 S at 2.38 to 2.69 Å, where U had 2 O at 1.90 Å and 4 S at 2.67 Å, and lies 0.5 Å off the site, and one S atom has moved 1.0 Å off its site, and two S have formed a bond of 2.10 Å.", "HSE06 often makes so wide a gap too narrow, by a few tenths of an eV or, in the widest, by over 2 eV, so levels may lie further from one edge or both than is given, and one just inside the true gap may be missed."], "on_the_method": {"known_error": "Only two deep acceptors' levels were checked, which were 0.06 and 0.13 eV deeper than measured."}}, "run_times": {"this_property": ["Our DFT code, r²SCAN single point (11 atoms, 36 k-points): 7 s on 4 vCPUs (AMD EPYC).", "Our DFT code, HSE06 single point with band energies (11 atoms, 75 k-points, bands at 4 k-points): 3.0 min on 32 vCPUs (AMD EPYC).", "Our DFT code, r²SCAN single point with band energies (11 atoms, 80 k-points, bands at 4 k-points): 20 s on 4 vCPUs (AMD EPYC).", "Our DFT code, r²SCAN DFPT Γ-point phonons, permittivity and Born charges with their ground state (11 atoms, 120 k-points, 288-point k-mesh for the field's response in a reduced basis, 8×8×8 k-mesh for the sum of the electric susceptibility): 7.3 min on 16 vCPUs (AMD EPYC).", "pydefect, finite-size charge corrections, 23 runs: 2 to 3 s each on 4 vCPUs, summing to 48 s.", "Its runs, timed or not, include those on the perfect crystal, and the semilocal search for the defect's structures."]}}